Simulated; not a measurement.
{"formula": "Ca4InGe3", "space_group": "Pmm2", "property": "relaxed structure and formation energy", "method": {"name": "r²SCAN", "program": "dft", "known_error": "On alloys and other crystals with few anions or none in our tests, it missed measured formation enthalpies by 0.05 eV per atom and volumes by 1.5% on average. Its competing phases and elements may have used any of our builds. Put on one zero, their energies agreed within 0.13 meV per atom in nine of ten, but about one magnetic run in fifty ended in another state."}, "notes": ["A learned potential took the relaxation's first steps, and DFT finished it. No distortion of lower symmetry was looked for, except any that an order of spins or orbitals brings, so the crystal may be unstable against one.", "The hull is built from a list of measured and predicted phases of these elements, in the same method. Most of those were relaxed by a learned potential and then loosely by DFT, which in a few left the potential's cell as it was.", "The states at the Fermi level are averaged over about 0.1 eV.", "A label such as Ca1 counts that element's sites, in the structure's order.", "The formation energy is relative to fcc Ca, tetragonal In and diamond Ge.", "Our list of phases has no other structure of this formula, so none was compared."], "values": {"formation_energy_eV_per_atom": -0.709, "energy_above_hull_meV_per_atom": 11, "cohesive_energy_eV_per_atom": 3.51, "band_gap_eV": 0.0, "states_at_fermi_level_per_eV_per_atom": 0.2, "unenhanced_sommerfeld_coefficient_mJ_per_K2_per_mol_of_atoms": 0.48, "density_g_per_cm3": 3.9, "volume_Å3_per_atom": 26.26, "magnetic_order": "none", "dimensions_of_bonding": 3, "is_polar": true, "nearest_neighbours_Å": {"Ge–Ge": 2.63, "In–Ge": 2.72, "Ca–Ge": 3.08}, "neighbours": {"Ca1": "6 Ge (4 at 3.16 and 2 at 3.18 Å), 1 In at 3.29 Å and 6 Ca (2 at 3.56 and 4 at 4.01 Å)", "Ca2": "5 Ge (1 at 3.11 and 4 at 3.16 Å), 2 In at 3.31 Å and 2 Ca at 3.76 Å", "Ca3": "7 Ge (1 at 3.08, 4 at 3.17 and 2 at 3.22 Å) and 2 Ca at 3.56 Å", "Ca4": "3 Ge (1 at 3.16 and 2 at 3.37 Å), 4 In at 3.19 Å and 6 Ca (2 at 3.76 and 4 at 4.01 Å)", "In": "2 Ge at 2.72 Å (100° apart) and 7 Ca (4 at 3.19, 1 at 3.29 and 2 at 3.31 Å)", "Ge1 and Ge3": "2 Ge at 2.63 Å (106° apart) and 7 Ca at 3.11 to 3.22 Å", "Ge2": "2 In at 2.72 Å (100° apart) and 7 Ca (1 at 3.08, 4 at 3.16 and 2 at 3.37 Å)"}, "lowest_mixture_of_other_formulas": [{"formula": "CaGe", "space_group": "Cmcm", "share_of_atoms": 0.625, "formation_energy_eV_per_atom": -0.757, "structure_is_from": "the Materials Project"}, {"formula": "Ca2Ge", "space_group": "Pnma", "share_of_atoms": 0.188, "formation_energy_eV_per_atom": -0.723, "structure_is_from": "the Materials Project"}, {"formula": "CaIn2", "space_group": "P6_3/mmc", "share_of_atoms": 0.188, "formation_energy_eV_per_atom": -0.594, "structure_is_from": "the Materials Project"}], "energy_above_that_mixture_meV_per_atom": 11}, "structure": {"cell": {"a": 4.182, "b": 4.571, "c": 10.989}, "sites": [["Ca", "1a", 0, 0, 0], ["Ca", "1b", 0, 0.5, 0.4835], ["Ca", "1c", 0.5, 0, 0.2623], ["Ca", "1d", 0.5, 0.5, 0.7684], ["In", "1a", 0, 0, 0.7008], ["Ge", "1b", 0, 0.5, 0.2007], ["Ge", "1c", 0.5, 0, 0.5424], ["Ge", "1d", 0.5, 0.5, 0.0561]], "relaxed_in": "r²SCAN", "before_relaxation": {"source": "a guess, made by putting other elements into a structure that a learned potential had relaxed, and scaling its cell", "space_group": "Pmm2", "cell": {"a": 4.147, "b": 4.6, "c": 11.073}, "sites": [["Ca", "1a", 0, 0, 0], ["Ca", "1b", 0, 0.5, 0.4962], ["Ca", "1c", 0.5, 0, 0.2724], ["Ca", "1d", 0.5, 0.5, 0.7727], ["In", "1a", 0, 0, 0.7074], ["Ge", "1b", 0, 0.5, 0.2095], ["Ge", "1c", 0.5, 0, 0.5613], ["Ge", "1d", 0.5, 0.5, 0.0613]]}}, "notes_on_the_results": {"notes": ["No moments survive from a start with parallel spins."]}, "run_times": {"relaxation_and_ground_state": ["The learned potential PET-MAD, first guess at the structure, which DFT may not use (8 atoms): 17 s on 4 vCPUs (AMD EPYC).", "r²SCAN single point, 4 runs (8 atoms): from 12 s (168 k-points, light settings) to 24 s (432 k-points) on 4 vCPUs (AMD EPYC), summing to 71 s.", "r²SCAN relaxation (8 atoms, 192 k-points, 5 steps): 14 s on 16 vCPUs (AMD EPYC).", "r²SCAN single point with band energies (8 atoms, 210 k-points, bands at 197 k-points): 12 s on 16 vCPUs (AMD EPYC).", "Together these used 13 vCPU-minutes."]}}